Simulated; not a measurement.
{"formula": "ThOSe", "space_group": "P4/nmm", "property": "relaxed structure and ground state", "method": {"name": "RPBE", "program": "dft", "in_general": "The crystal is relaxed with density functional theory in a plane-wave PAW code, using RPBE, a GGA functional, with spin. DFT starts from a learned potential's guess (PET-MAD or PET-OMat) where that lies near the starting structure, and from the starting structure too where the guess goes far. A few collinear magnetic orders are tried wherever a moment survives, and the relaxation keeps the starting symmetry unless such an order lowers it. All this is at 0 K, for perfectly ordered crystals, without zero-point energy, spin–orbit coupling, a Hubbard U or long-range dispersion forces."}, "notes": ["Thorium has no stable isotope, so this crystal is radioactive."], "values": {"volume_Å3_per_atom": 19.72, "density_g_per_cm3": 9.18, "formation_energy_eV_per_atom": -2.754, "band_gap_eV": 0.9, "least_direct_gap_eV": 0.9, "magnetic_order": "none"}, "structure": {"origin_choice": 2, "cell": {"a": 4.06, "c": 7.177}, "sites": [["Th", "2c", 0.25, 0.25, 0.1869], ["O", "2a", 0.75, 0.25, 0], ["Se", "2c", 0.25, 0.25, 0.6369]], "relaxed_in": "RPBE", "starting_structure": "a measured one from the Crystallography Open Database", "before_relaxation": {"space_group": "P4/nmm", "origin_choice": 2, "cell": {"a": 4.018, "c": 7.02}, "sites": [["Th", "2c", 0.25, 0.25, 0.1896], ["O", "2a", 0.75, 0.25, 0], ["Se", "2c", 0.25, 0.25, 0.6367]]}}, "measured": ["Measured at 100 K: a = 4.018 Å and c = 7.020 Å (Koscielski et al., Inorganic Chemistry, 2012; COD 4329800). The relaxed volume is 4.4% larger. In the measured cell, the relaxed fractional coordinates put every atom within 0.02 Å of its measured place."], "notes_on_the_results": {"notes": ["Relaxed ThOSe: space group P4/nmm, 6 atoms in the primitive cell, 19.72 Å³ per atom, 9.18 g/cm³", "Neighbours: Th has 4 O at 2.43 Å and 5 Se (4 at 3.14 and 1 at 3.23 Å) [1 more Se at 3.95 Å]. O has 4 Th at 2.43 Å. Se has 5 Th (4 at 3.14 and 1 at 3.23 Å). The shortest Th–Th distance is 3.93 Å.", "Formation energy: −2.754 eV per atom, from fcc Th (space group Fm-3m), O₂ molecules and trigonal Se (space group P3_121).", "Magnetism: no moments survive from a start with parallel spins.", "Band gap (RPBE): 0.90 eV, direct, at Γ."]}, "run_times": {"this_calculation": ["RPBE single point, 3 runs (6 atoms): from 4 s (72 k-points, spin-polarised) to 7 s (512 k-points) on 4 vCPUs, summing to 16 s.", "RPBE relaxation (6 atoms, 150 k-points, 6 steps): 8 s on 4 vCPUs (Intel Xeon).", "RPBE single point with band energies, 2 runs (6 atoms, 192 k-points): 5 s (bands at 3 k-points) and 8 s (bands at 123 k-points) on 4 vCPUs (AMD EPYC).", "Together these used 2.5 vCPU-minutes."]}}